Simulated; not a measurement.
{"formula": "CaBi2ZrO6", "space_group": "R3", "property": "band gap under pressure", "method": {"name": "r²SCAN, from cells of slightly less and more volume with the shape and atoms relaxed, at 0 K", "program": "dft", "known_error": "In our tests of r²SCAN on nine mostly stiff crystals without moments, the gap's dE/d ln V was on average 1.0 eV from the measured one and its dE/dP 7 meV per GPa, though a soft crystal's error per GPa can be many times that."}, "notes": ["The slopes leave out spin–orbit coupling, which can change them.", "The remaining notes are on the crystal's structure and ground state.", "With spin–orbit coupling a gap in r²SCAN is usually too narrow, so it needn't be nearer the real one than the gap without."], "caution": "Some of these results are doubtful; see the notes after them.", "values": {"gap_slope_with_pressure_meV_per_GPa": -9.9, "gap_slope_with_log_volume_eV": 0.63, "least_direct_gap_slope_with_log_volume_eV": 0.88, "hydrostatic_bulk_modulus_GPa": 62.9}, "structure": {"cell": {"a": 5.932, "c": 14.879}, "sites": [["Ca", "3a", 0, 0, 0], ["Bi", "3a", 0, 0, 0.2172], ["Bi", "3a", 0, 0, 0.714], ["Zr", "3a", 0, 0, 0.5042], ["O", "9b", 0.0148, 0.4199, 0.7804], ["O", "9b", 0.0271, 0.7503, 0.6087]], "relaxed_in": "r²SCAN", "starting_structure": "a calculated one from the Alexandria database"}, "ground_state": {"method": "r²SCAN", "program": "dft", "energy_above_hull_meV_per_atom": 46, "band_gap_eV": 3.61, "band_gap_with_spin_orbit_eV": 3.03, "magnetic_order": "none"}, "notes_on_the_results": {"notes": ["With 2% less and more volume (steps of 0.02 in ln V), and the shape and atoms relaxed, the pressure changes by +1.43 and −1.09 GPa, which is a bulk modulus of 62.9 GPa. Each 1% of volume changes a by 0.21% and c by 0.57%.", "The r²SCAN gap changes by −13 meV when squeezed and by +12 meV when stretched, so dE/d ln V is 0.63 eV and dE/dP is −9.9 meV per GPa.", "The least direct gap changes by −16 meV when squeezed and by +19 meV when stretched, so its dE/d ln V is 0.88 eV and its dE/dP is −14.0 meV per GPa.", "A slope of under 1 eV in the volume is within the method's error, so even its sign is unsure.", "The remaining notes are on the crystal's structure and ground state.", "Without spin–orbit coupling, a wide gap in r²SCAN of an oxide of Bi is typically within about 10% of the measured edge of absorption."]}, "run_times": {"this_property": ["r²SCAN relaxation in a fixed cell, 5 runs (10 atoms, 320 k-points): from 12 s (4 steps) to 23 s (6 steps) on 16 vCPUs (AMD EPYC), summing to 80 s.", "r²SCAN single point with band energies, 3 runs (10 atoms, 4×4×4 k-mesh, bands at 45 k-points): 11 to 15 s each on 4 vCPUs (AMD EPYC), summing to 37 s.", "Together these used 24 vCPU-minutes."]}}